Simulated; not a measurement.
{"formula": "Zr4Co7Ge6", "space_group": "Im-3m", "property": "electron–phonon coupling and superconductivity", "method": {"name": "An attempt at harmonic phonons and their coupling to the electrons by linear response in r²SCAN, without spin–orbit coupling, and then at the isotropic Eliashberg equations, with an assumed μ* of 0.13, the conventional value (arXiv:cond-mat/9604124), which we take at the phonons' root mean square energy", "program": "dft", "known_error": "In our tests on 39 superconductors it gave 0.3 to 5.5 times the measured transition temperature, and typically 1.3 times, on 20 its λ was typically 1.5 times the value inferred from experiment, and a few metals that hardly superconduct, or don't, got transitions of up to 12 K."}, "notes": ["The remaining notes are on the crystal's structure and ground state.", "r²SCAN can give a metal moments that are too large, or that the real one lacks, and can choose the wrong order."], "caution": "Some of these results are doubtful; see the notes after them.", "values": {"electron_phonon_coupling_lambda": null, "superconducting_temperature_K": null}, "structure": {"cell": {"a": 7.852}, "sites": [["Zr", "8c", 0.25, 0.25, 0.25], ["Co", "2a", 0, 0, 0], ["Co", "12d", 0.25, 0, 0.5], ["Ge", "12e", 0.3171, 0, 0]], "relaxed_in": "r²SCAN", "starting_structure": "a calculated one from the Materials Project"}, "ground_state": {"method": "r²SCAN", "program": "dft", "energy_above_hull_meV_per_atom": 0, "magnetic_order": "ferrimagnetic"}, "notes_on_the_results": {"notes": ["No value is given. The ground state has moments, which a run in PBEsol didn't keep, and this calculation is of the crystal without them.", "The run's numbers follow all the same. They may be far off.", "The DFT code relaxed the crystal again in r²SCAN, where its volume is 1.0% smaller. Linear response gave its harmonic phonons and their coupling to the electrons, on a mesh that stands for a supercell 14 Å wide. The electrons' smearing of 0.4 eV, with which the phonons were calculated, can hide a weak charge-density wave. For the sums over the Fermi surface, the phonons and their coupling were interpolated onto a much denser mesh.", "Coupling: λ = 0.31, with 0.59 states per eV per atom at r²SCAN's Fermi level. The density of states is averaged over much less than 0.1 eV, and a mean over that range differs from it. The phonons that couple have a logarithmic mean of 22.1 meV and a root mean square of 24.2 meV, so λ⟨ω²⟩ = 180 meV². That product goes inversely as the mass of the atoms that move, so it weighs light atoms most, and compares the strength of scattering only between crystals of like masses. The highest phonon is 39.7 meV.", "Phonons under 22.8 meV give half of λ. By wavevector, the 44% of the zone that couples most strongly gives half. The three lowest of the 51 branches give 4%. By the atoms that move, Zr gives 0.07, Co gives 0.13 and Ge gives 0.10.", "Transition: the isotropic Eliashberg equations give none down to 0.1 K with an assumed repulsion of μ* = 0.13, and 0.14 K with 0.10.", "The coupling makes the electrons 1 + λ = 1.31 times as heavy, and with that their heat capacity over the temperature is γ = 31.13 mJ/(mol K²) per formula unit. The bands alone give a plasma energy of E = 1.6 eV and a Fermi speed of v = 0.15 × 10⁶ m/s, in the mean over directions. With no isotropic transition, no gap, penetration depth or coherence length is given.", "With an eighth of the points on the mesh for the Fermi surface, λ comes out within 1%. The full mesh's density of states is within 3% of the converged one. The phonons' own mesh wasn't refined.", "The remaining notes are on the crystal's structure and ground state.", "A non-collinear magnetic order, of which none was calculated, is likely to be lower.", "In its magnetic order, a distortion strains the crystal by up to 0.4% and shifts atoms by up to 0.02 Å, which is averaged out in the structure that is given."]}, "run_times": {"this_property": ["r²SCAN single point, 2 runs (17 atoms): 10 s (32 k-points) and 24 s (8×8×8 k-mesh) on 4 vCPUs (AMD EPYC).", "r²SCAN relaxation (17 atoms, 6×6×6 k-mesh, 4 steps): 11 s on 16 vCPUs (AMD EPYC).", "r²SCAN DFPT electron–phonon coupling with its ground state, Boltzmann resistivity and Eliashberg equations (17 atoms, 4×4×4 k-mesh, 2×2×2 q-mesh, 12×12×12 fine k- and q-mesh): 77 min on 60 vCPUs (AMD EPYC).", "Together these used 78 vCPU-hours."]}}